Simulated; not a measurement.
{"formula": "BaAu3In", "space_group": "Cmcm", "property": "relaxed structure and formation energy", "method": {"name": "r²SCAN", "program": "dft", "known_error": "On alloys and other crystals with few anions or none in our tests, it missed measured formation enthalpies by 0.05 eV per atom and volumes by 1.5% on average. Its competing phases and elements may have used any of our builds. Put on one zero, their energies agreed within 0.13 meV per atom in nine of ten, but about one magnetic run in fifty ended in another state."}, "notes": ["A learned potential took the relaxation's first steps, and DFT finished it. No distortion of lower symmetry was looked for, except any that an order of spins or orbitals brings, so the crystal may be unstable against one.", "The values with spin–orbit coupling rest on a further run, with no atom moved. All the others leave it out.", "The hull is built from a list of measured and predicted phases of these elements, in the same method. Most of those were relaxed by a learned potential and then loosely by DFT, which in a few left the potential's cell as it was.", "In our tests the cohesive energies of 22 transition metals missed by 0.4 eV per atom on average, and a compound carries its elements' errors in proportion.", "The states at the Fermi level are averaged over about 0.1 eV.", "A label such as Au1 counts that element's sites, in the structure's order.", "The formation energy is relative to bcc Ba, fcc Au and tetragonal In.", "Our list of phases has no other structure of this formula, so none was compared."], "values": {"formation_energy_eV_per_atom": -0.573, "energy_above_hull_meV_per_atom": 50, "cohesive_energy_eV_per_atom": 3.51, "band_gap_eV": 0.0, "states_at_fermi_level_per_eV_per_atom": 0.35, "unenhanced_sommerfeld_coefficient_mJ_per_K2_per_mol_of_atoms": 0.83, "density_g_per_cm3": 10.89, "volume_Å3_per_atom": 25.71, "magnetic_order": "none", "formation_energy_with_spin_orbit_eV_per_atom": -0.563, "band_gap_with_spin_orbit_eV": 0.0, "states_at_fermi_level_with_spin_orbit_per_eV_per_atom": 0.36, "dimensions_of_bonding": 3, "is_polar": false, "nearest_neighbours_Å": {"Au–In": 2.72, "Au–Au": 2.79, "Ba–Au": 3.37}, "neighbours": {"Ba": "12 Au at 3.37 to 3.75 Å", "Au1": "3 Au (1 at 2.80 and 2 at 2.86 Å), 2 In at 2.86 Å and 4 Ba at 3.40 Å", "Au2": "3 Au (2 at 2.79 and 1 at 2.80 Å) and 6 Ba (4 at 3.37 and 2 at 3.61 Å)", "Au3": "5 In (1 at 2.72 and 4 at 3.09 Å), 2 Au at 2.86 Å and 2 Ba at 3.75 Å", "In": "7 Au (1 at 2.72, 2 at 2.86 and 4 at 3.09 Å)"}, "shortest_distances_of_other_pairs_Å": {"In–In": 3.93}, "lowest_mixture_of_other_formulas": [{"formula": "BaAu5In2", "space_group": "Pnma", "share_of_atoms": 0.457, "formation_energy_eV_per_atom": -0.493, "structure_is_by_analogy": true}, {"formula": "BaAu2", "space_group": "P6/mmm", "share_of_atoms": 0.343, "formation_energy_eV_per_atom": -0.816, "structure_is_from": "the Materials Project"}, {"formula": "BaAu3In3", "space_group": "Pmmn", "share_of_atoms": 0.2, "formation_energy_eV_per_atom": -0.584, "structure_is_by_analogy": true}], "energy_above_that_mixture_meV_per_atom": 50}, "structure": {"cell": {"a": 4.119, "b": 27.226, "c": 4.584}, "sites": [["Ba", "4c", 0, 0.0796, 0.25], ["Au", "4c", 0, 0.368, 0.25], ["Au", "4c", 0, 0.4707, 0.25], ["Au", "4c", 0, 0.6948, 0.25], ["In", "4c", 0, 0.7949, 0.25]], "relaxed_in": "r²SCAN", "before_relaxation": {"source": "a calculated one from the Alexandria database", "space_group": "Cmcm", "cell": {"a": 4.17, "b": 27.506, "c": 4.641}, "sites": [["Ba", "4c", 0, 0.0794, 0.25], ["Au", "4c", 0, 0.3683, 0.25], ["Au", "4c", 0, 0.4709, 0.25], ["Au", "4c", 0, 0.6943, 0.25], ["In", "4c", 0, 0.795, 0.25]]}}, "notes_on_the_results": {"notes": ["The relaxed crystal is itself among the listed phases, one from Alexandria.", "No lower state came from starting with parallel spins."]}, "run_times": {"relaxation_and_ground_state": ["The learned potential PET-MAD, first guess at the structure, which DFT may not use (10 atoms): 11 s on 4 vCPUs (AMD EPYC).", "r²SCAN single point, 4 runs (10 atoms): from 16 s (48 k-points, spin-polarised) to 26 s (120 k-points, spin-polarised, light settings) on 4 vCPUs (AMD EPYC), summing to 80 s.", "r²SCAN single point (10 atoms, 495 k-points): 12 s on 16 vCPUs (AMD EPYC).", "r²SCAN relaxation, 2 runs (10 atoms): 16 s (160 k-points, 6 steps) and 23 s (495 k-points, 4 steps) on 16 vCPUs (AMD EPYC).", "r²SCAN single point with band energies (10 atoms, 200 k-points, bands at 177 k-points): 23 s on 16 vCPUs (AMD EPYC).", "r²SCAN single point with density of states (10 atoms, 100 k-points, 800-point k-mesh for the density of states): 20 s on 16 vCPUs (AMD EPYC).", "r²SCAN+SOC single point with density of states (10 atoms, 100 k-points, 800-point k-mesh for the density of states): 48 s on 16 vCPUs (AMD EPYC).", "Together these used 44 vCPU-minutes."]}}